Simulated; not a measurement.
{"formula": "Fe2CoIr9", "space_group": "P4/mmm", "property": "magnetic ground state among collinear orders", "method": {"name": "r²SCAN", "program": "dft", "known_error": "On metals of V to Ni other than oxides and halides in our tests, it told rightly whether a magnet has a net moment or is an antiferromagnet in 82 of 96, made strong magnets' net moments 14% too large on average, and gave moments to 13 of 22 that have no magnetic order. Its competing phases and elements may have used any of our builds. Put on one zero, their energies agreed within 0.13 meV per atom in nine of ten, but about one magnetic run in fifty ended in another state."}, "notes": ["The moments are spins alone, and a site's is that within a sphere whose radius is about 0.4 of its atom's shortest bond.", "The values with spin–orbit coupling rest on a further run, with no atom moved and the spins started along c. All the others leave it out.", "r²SCAN puts the magnetic metals Cr, Fe and Co too low in energy beside many of their compounds, so one that has been made can seem unstable, most of all where that element is among its competing phases.", "Plain r²SCAN's moments in the antiferromagnetic metals that we tested were about right where the measured ones are large, but 1 to 2 μB too high where those are about 2 μB or less. Plain r²SCAN also gives moments, small or large, to many metals that have no magnetic order."], "caution": "Some of these results are doubtful; see the notes after them.", "values": {"magnetic_order": "antiferromagnetic", "kind_of_order_is_decided_in_this_method": true, "net_moment_μB_per_formula_unit": 0.0, "site_moments_μB": {"Fe": [3.24, -3.24], "Co": [2.1, -2.1]}, "with_spin_orbit": {"sizes_of_spin_moments_μB": {"Fe": 3.22, "Co": 2.07}}, "without_it_on_the_same_k_points": {"sizes_of_spin_moments_μB": {"Fe": 3.25, "Co": 2.12}}, "list_of_orders": [{"order": "the ground state's order (spins opposed in all of the Co–Co pairs at 3.80 Å, 4/5 of the Fe–Fe pairs at 3.80 Å and none of the Co–Fe pairs at 3.81 Å)", "energy_meV_per_magnetic_atom": -81}, {"order": "spins opposed in half of the Co–Co pairs at 3.80 Å, 2/5 of the Fe–Fe pairs at 3.80 Å and all of the Co–Fe pairs at 3.81 Å", "energy_meV_per_magnetic_atom": -74}, {"order": "spins opposed in none of the Co–Co pairs at 3.80 Å, 1/5 of the Fe–Fe pairs at 3.80 Å and all of the Co–Fe pairs at 3.81 Å", "energy_meV_per_magnetic_atom": -59}, {"order": "Co opposed to Fe (spins opposed in none of the Co–Co pairs at 3.80 Å, none of the Fe–Fe pairs at 3.80 Å and all of the Co–Fe pairs at 3.81 Å)", "energy_meV_per_magnetic_atom": -38}, {"order": "parallel spins", "energy_meV_per_magnetic_atom": 0}]}, "structure": {"cell": {"a": 3.809, "c": 11.338}, "sites": [["Fe", "2g", 0, 0, 0.3333], ["Co", "1a", 0, 0, 0], ["Ir", "1c", 0.5, 0.5, 0], ["Ir", "2e", 0, 0.5, 0.5], ["Ir", "2h", 0.5, 0.5, 0.3327], ["Ir", "4i", 0, 0.5, 0.1655]], "relaxed_in": "r²SCAN", "starting_structure": "a calculated one from the Alexandria database"}, "ground_state": {"method": "r²SCAN", "program": "dft", "energy_above_hull_meV_per_atom": 43}, "notes_on_the_results": {"notes": ["By their coarse meshes of k-points, the list's energies can be several meV off.", "Spins are parallel out to 3.78 Å, and opposed in all of the Co–Co pairs at 3.81 Å and in all of the Fe–Fe pairs at 3.81 Å. The spins form alternating (110) layers, 2.7 Å apart.", "This is the lowest state found from 15 collinear starts. The list's distances and energies, per Fe or Co atom, are from rougher runs with fewer k-points, on the structure relaxed from parallel spins. With the two compared states relaxed and with the full k-points, this state lies 73 meV per Fe or Co atom below parallel spins. The list leaves out further states, from −59 up."]}}